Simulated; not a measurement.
{"formula": "Sr3Pb2SnSe6", "space_group": "C2/m", "property": "electric field gradients and quadrupole couplings", "method": {"name": "r²SCAN+rVV10", "program": "dft", "known_error": "In our tests on 74 crystals, 83 quadrupole couplings of various elements lay typically 10% from the measured ones, and within 25% four times in five, though small ones can be far off."}, "notes": ["The gradients are for atoms at rest. Vzz is the tensor's principal value of largest size. A coupling is the size of eQVzz/h, for the isotope's tabulated quadrupole moment Q (Stone, IAEA, INDC(NDS)-0833, 2021). A site's number counts its element's sites in the structure's order.", "Spin–orbit coupling is left out, which can move the gradients at and beside Pb and Sn. In our tests it moved some heavy elements' by next to nothing, and Bi's in Bi₂Se₃ by over half.", "We haven't compared a gradient at Pb with measurement, so the known error doesn't cover it.", "The remaining notes are on the crystal's structure and ground state.", "Without spin–orbit coupling, the gap in r²SCAN+rVV10 of a compound of Pb, Bi or Po can be far wider than the real one, as it is in PbTe and Bi₂Te₃.", "With spin–orbit coupling a gap in r²SCAN+rVV10 is usually too narrow, so it needn't be nearer the real one than the gap without."], "values": {"sites": {"Sr1": {"Vzz_1e21_V_per_m2": -0.7, "asymmetry": 0.62, "Vzz_axis": "towards a neighbouring Se", "isotope": "87Sr", "quadrupole_coupling_size_MHz": 5.2, "highest_NQR_line_MHz": 0.838}, "Sr2": {"Vzz_1e21_V_per_m2": 0.41, "asymmetry": 0.27, "Vzz_axis": "at 18° to its shortest bond (to Se)", "isotope": "87Sr", "quadrupole_coupling_size_MHz": 3.02, "highest_NQR_line_MHz": 0.5}, "Pb": {"Vzz_1e21_V_per_m2": 0.53, "asymmetry": 0.06}, "Sn": {"Vzz_1e21_V_per_m2": 0.43, "asymmetry": 0.23}, "Se1": {"Vzz_1e21_V_per_m2": 1.77, "asymmetry": 0.37}, "Se2": {"Vzz_1e21_V_per_m2": 0.74, "asymmetry": 0.12}, "Se3": {"Vzz_1e21_V_per_m2": -1.52, "asymmetry": 0.61}}}, "structure": {"cell": {"a": 19.089, "b": 4.369, "c": 8.761, "beta": 103.52}, "sites": [["Sr", "2a", 0, 0, 0], ["Sr", "4i", 0.3331, 0, 0.6668], ["Pb", "4i", 0.3341, 0, 0.1678], ["Sn", "2c", 0, 0, 0.5], ["Se", "4i", 0.1651, 0, 0.5818], ["Se", "4i", 0.1665, 0, 0.0832], ["Se", "4i", 0.4997, 0, 0.7459]], "relaxed_in": "r²SCAN+rVV10", "starting_structure": "a calculated one from the Alexandria database"}, "ground_state": {"method": "r²SCAN+rVV10", "program": "dft", "energy_above_hull_meV_per_atom": 42, "magnetic_order": "none"}, "run_times": {"this_property": ["r²SCAN+rVV10 single point with electric field gradients (12 atoms, 120 k-points): 12 s on 16 vCPUs (Intel Xeon)."]}}